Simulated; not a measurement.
{"formula": "SrHfTeO6", "space_group": "P-31c", "property": "infrared spectrum", "method": {"name": "r²SCAN, from the harmonic vibrations at Γ and the Born charges", "program": "dft", "known_error": "In our tests of r²SCAN on 200 measured infrared and Raman lines of 41 crystals, half of the frequencies were within 1.6% and nine in ten within 7%, soft ones worst, but no intensity was compared with a measurement."}, "notes": ["By symmetry, the optical modes are 3A1g + 8Eg, seen in Raman spectra alone; 5A2u + 9Eu, seen in infrared spectra alone; and 4A1u + 5A2g, seen in neither.", "Only a few kinds of bond are examined in naming a mode's motion, so it may also stretch others.", "The lines are at their harmonic, transverse frequencies. Stability away from Γ wasn't calculated. Intensities are areas, averaged over directions and for a mole of the formula as it's written. A relative one has the largest as 100, and is null where symmetry forbids the line. Brackets give the direction of the field that is absorbed. Only the main shares of the kinetic energy are given.", "The values leave out spin–orbit coupling.", "The remaining notes are on the crystal's structure and ground state.", "The gap in r²SCAN is typically 20 to 30% too narrow, by our tests."], "structure": {"cell": {"a": 5.388, "c": 10.554}, "sites": [["Sr", "2b", 0, 0, 0], ["Hf", "2c", "1/3", "2/3", 0.25], ["Te", "2d", "2/3", "1/3", 0.25], ["O", "12i", 0.0217, 0.3886, 0.6468]], "relaxed_in": "r²SCAN", "starting_structure": "a calculated one from the Alexandria database"}, "values": {"infrared_active_lines": 14, "strongest_line_cm-1": 452, "its_intensity_km_per_mol": 2171, "total_intensity_km_per_mol": 6154, "highest_polar_longitudinal_frequency_cm-1": 714, "lines": [{"frequency_cm-1": 59, "symmetry": "Eg", "relative_intensity": null, "raman_active": true, "kinetic_energy": "Hf 47%, Te 31%, O 22%"}, {"frequency_cm-1": 77, "symmetry": "A2g", "relative_intensity": null, "raman_active": false, "kinetic_energy": "Hf 81%"}, {"frequency_cm-1": 97, "symmetry": "A2u (∥ c)", "relative_intensity": 2, "raman_active": false, "kinetic_energy": "Hf 40%, Te 38%, O 20%"}, {"frequency_cm-1": 110, "symmetry": "Eu (⊥ c)", "relative_intensity": 0, "raman_active": false, "kinetic_energy": "Sr 99%"}, {"frequency_cm-1": 111, "symmetry": "A2g", "relative_intensity": null, "raman_active": false, "kinetic_energy": "Te 65%, O 22%"}, {"frequency_cm-1": 125, "symmetry": "Eu (⊥ c)", "relative_intensity": 6, "raman_active": false, "kinetic_energy": "Sr 82%"}, {"frequency_cm-1": 134, "symmetry": "A2u (∥ c)", "relative_intensity": 5, "raman_active": false, "kinetic_energy": "Sr 67%, Hf 18%"}, {"frequency_cm-1": 176, "symmetry": "A1u", "relative_intensity": null, "raman_active": false, "kinetic_energy": "Sr 99%"}, {"frequency_cm-1": 187, "symmetry": "Eu (⊥ c)", "relative_intensity": 1, "raman_active": false, "kinetic_energy": "O 90%"}, {"frequency_cm-1": 205, "symmetry": "Eg", "relative_intensity": null, "raman_active": true, "kinetic_energy": "O 80%"}, {"frequency_cm-1": 243, "symmetry": "A2u (∥ c)", "relative_intensity": 0, "raman_active": false, "kinetic_energy": "O 74%"}, {"frequency_cm-1": 245, "symmetry": "Eu (⊥ c)", "relative_intensity": 31, "raman_active": false, "kinetic_energy": "Hf 44%, O 36%, Te 19%"}, {"frequency_cm-1": 251, "symmetry": "Eg", "relative_intensity": null, "raman_active": true, "kinetic_energy": "O 45%, Hf 38%, Te 17%"}, {"frequency_cm-1": 253, "symmetry": "A2g", "relative_intensity": null, "raman_active": false, "kinetic_energy": "O 88%"}, {"frequency_cm-1": 289, "symmetry": "A1u", "relative_intensity": null, "raman_active": false, "kinetic_energy": "O 100%"}, {"frequency_cm-1": 307, "symmetry": "A1g", "relative_intensity": null, "raman_active": true, "kinetic_energy": "O 100%"}, {"frequency_cm-1": 334, "symmetry": "Eu (⊥ c)", "relative_intensity": 25, "raman_active": false, "kinetic_energy": "O 71%, Te 27%"}, {"frequency_cm-1": 341, "symmetry": "Eg", "relative_intensity": null, "raman_active": true, "kinetic_energy": "O 73%, Te 27%"}, {"frequency_cm-1": 452, "symmetry": "Eu (⊥ c)", "relative_intensity": 100, "raman_active": false, "kinetic_energy": "O 88%"}, {"frequency_cm-1": 461, "symmetry": "Eg", "relative_intensity": null, "raman_active": true, "kinetic_energy": "O 90%"}, {"frequency_cm-1": 510, "symmetry": "Eg", "relative_intensity": null, "raman_active": true, "kinetic_energy": "O 99%"}, {"frequency_cm-1": 511, "symmetry": "Eu (⊥ c)", "relative_intensity": 39, "raman_active": false, "kinetic_energy": "O 98%"}, {"frequency_cm-1": 516, "symmetry": "A2u (∥ c)", "relative_intensity": 26, "raman_active": false, "kinetic_energy": "O 85%"}, {"frequency_cm-1": 546, "symmetry": "A2g", "relative_intensity": null, "raman_active": false, "kinetic_energy": "O 97%"}, {"frequency_cm-1": 558, "symmetry": "Eu (⊥ c)", "relative_intensity": 10, "raman_active": false, "kinetic_energy": "O 98%", "motion": "stretches Te–O"}, {"frequency_cm-1": 569, "symmetry": "Eg", "relative_intensity": null, "raman_active": true, "kinetic_energy": "O 98%", "motion": "stretches Te–O"}, {"frequency_cm-1": 599, "symmetry": "A2u (∥ c)", "relative_intensity": 20, "raman_active": false, "kinetic_energy": "O 87%", "motion": "stretches Te–O"}, {"frequency_cm-1": 645, "symmetry": "Eu (⊥ c)", "relative_intensity": 18, "raman_active": false, "kinetic_energy": "O 93%", "motion": "stretches Te–O"}, {"frequency_cm-1": 648, "symmetry": "A1g", "relative_intensity": null, "raman_active": true, "kinetic_energy": "O 100%"}, {"frequency_cm-1": 650, "symmetry": "A1u", "relative_intensity": null, "raman_active": false, "kinetic_energy": "O 99%"}, {"frequency_cm-1": 651, "symmetry": "Eg", "relative_intensity": null, "raman_active": true, "kinetic_energy": "O 93%", "motion": "stretches Te–O"}, {"frequency_cm-1": 678, "symmetry": "A2g", "relative_intensity": null, "raman_active": false, "kinetic_energy": "O 81%, Te 17%", "motion": "stretches Te–O"}, {"frequency_cm-1": 688, "symmetry": "A1g", "relative_intensity": null, "raman_active": true, "kinetic_energy": "O 100%", "motion": "stretches Te–O"}, {"frequency_cm-1": 691, "symmetry": "A1u", "relative_intensity": null, "raman_active": false, "kinetic_energy": "O 100%", "motion": "stretches Te–O"}]}, "ground_state": {"method": "r²SCAN", "program": "dft", "energy_above_hull_meV_per_atom": 12, "magnetic_order": "none"}, "notes_on_the_results": {"notes": ["The Born charges, as means over directions and each element's atoms, are 2.67 for Sr, 4.59 for Hf, 4.76 for Te and −2.00 for O. A line's dipole needn't follow from the mean Born charges, since their principal values run from 2.82 to 5.47 for Hf, from 3.32 to 5.48 for Te and from −2.90 to −1.10 for O."]}, "run_times": {"this_property": ["r²SCAN DFPT Γ-point phonons, permittivity and Born charges with their ground state (18 atoms, 48 k-points, further k-points of its own for the field's response): 72 s on 16 vCPUs (Intel Xeon)."]}}